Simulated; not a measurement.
{"formula": "Y2GeWO8", "space_group": "I-4", "property": "second-order optical susceptibility", "method": {"name": "r²SCAN perturbation theory to third order, for the electrons at low frequency with the ions held", "program": "The DFT code, with our own scripts for the figures over directions", "known_error": "In our tests on 17 crystals with gaps over 1.5 eV in r²SCAN, a main entry was typically 15% from the one measured with infrared light and at worst 3 times it, in NaNO₂, and small entries were far rougher."}, "notes": ["The response has local fields but no excitons, and keeps r²SCAN's own gap, which is about 3.7 eV on its k-mesh, though a mesh can miss the band edges.", "d is half of χ⁽²⁾, in Voigt's notation with x, y and z along a, b and c. Symmetry, and Kleinman's at low frequency, gives the entries that aren't listed, and all change sign in the inverted crystal.", "A powder's d is Kurtz and Perry's root mean square over orientations, which ignores phase matching. The largest d is a size, without its sign.", "Miller's ratio is the powder's d over the cube of the mean linear susceptibility.", "The values leave out spin–orbit coupling.", "The remaining notes are on the crystal's structure and ground state.", "In a wide-gap oxide of Ti, V, Nb, Ta, Mo or W, the gap in r²SCAN is typically 0 to 15% below the measured edge of absorption, by our tests."], "caution": "The crystal's structure or ground state is in some doubt; see the notes after the results.", "values": {"powder_d_pm_per_V": 2.31, "largest_d_with_pump_and_harmonic_polarised_alike_pm_per_V": 3.15, "light_polarised_for_that_d": "at θ = 55° from z and φ = 36° from x", "d_pm_per_V": {"d14": 2.61, "d31": 0.82}, "refractive_indices_for_light_polarised": {"across c": 2.068, "along c": 2.003}, "miller_ratio_pm_per_V": 0.071}, "structure": {"cell": {"a": 5.099, "c": 11.02}, "sites": [["Y", "2a", 0, 0, 0], ["Y", "2c", 0, 0.5, 0.25], ["Ge", "2b", 0, 0, 0.5], ["W", "2d", 0, 0.5, 0.75], ["O", "8g", 0.1576, 0.2408, 0.8326], ["O", "8g", 0.17, 0.7608, 0.4126]], "relaxed_in": "r²SCAN", "starting_structure": "a guess, made by putting other elements into another crystal's structure, and relaxing or resizing it with learned potentials"}, "ground_state": {"method": "r²SCAN", "program": "dft", "energy_above_hull_meV_per_atom": 0, "magnetic_order": "none"}, "notes_on_the_results": {"notes": ["The remaining notes are on the crystal's structure and ground state.", "In a separate calculation of its elastic constants at 0 K, a strain lowered the structure's energy, so it came out mechanically unstable. These values are for it undistorted."]}, "run_times": {"this_property": ["r²SCAN DFPT Raman tensors and χ⁽²⁾ with their ground state (12 atoms, 3×3×3 k-mesh, 4×4×4 k-mesh for the density and further k-points of its own for the field's response): 91 s on 16 vCPUs (Intel Xeon)."]}}